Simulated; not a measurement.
{"formula": "VSiAs", "space_group": "P4/nmm", "property": "electric field gradients and quadrupole couplings", "method": {"name": "r²SCAN", "program": "dft", "known_error": "In our tests on 74 crystals, 83 quadrupole couplings of various elements lay typically 10% from the measured ones, and within 25% four times in five, though small ones can be far off."}, "notes": ["The gradients are for atoms at rest. Vzz is the tensor's principal value of largest size. A coupling is the size of eQVzz/h, for the isotope's tabulated quadrupole moment Q (Stone, IAEA, INDC(NDS)-0833, 2021)."], "caution": "Some of these results are doubtful; see the notes after them.", "structure": {"origin_choice": 2, "cell": {"a": 3.389, "c": 7.442}, "sites": [["V", "2c", 0.25, 0.25, 0.2529], ["Si", "2a", 0.75, 0.25, 0], ["As", "2c", 0.25, 0.25, 0.6149]], "relaxed_in": "r²SCAN", "starting_structure": "a calculated one, made by putting other elements into a structure from the Materials Project or the Crystallography Open Database and relaxing it with the learned potential PET-OMat"}, "values": {"sites": {"V": {"Vzz_1e21_V_per_m2": -4.19, "asymmetry": 0.0, "isotope": "51V", "quadrupole_coupling_size_MHz": 5.26, "highest_NQR_line_MHz": 1.13}, "Si": {"Vzz_1e21_V_per_m2": -2.99, "asymmetry": 0.0}, "As": {"Vzz_1e21_V_per_m2": 2.06, "asymmetry": 0.0, "Vzz_axis": "along c (towards a neighbouring V)", "isotope": "75As", "quadrupole_coupling_size_MHz": 15.5, "highest_NQR_line_MHz": 7.75}}}, "ground_state": {"method": "r²SCAN", "program": "dft", "energy_above_hull_meV_per_atom": 16, "magnetic_order": "none"}, "notes_on_the_results": {"notes": ["By Löwdin's projections, As's p orbital along the axis of Vzz holds 1.17 electrons, and the two across it 1.18 each on average. These counts move charge from anions to cations, so they compare only between sites with like neighbours, and to about 0.03 electron. In our tests an imbalance of under 0.2 electron followed the gradient poorly.", "At V and Si, a coarser mesh of k-points may change the gradient by up to a quarter, or by 0.04 × 10²¹ V/m² where it is small."]}, "run_times": {"this_property": ["r²SCAN single point with electric field gradients (6 atoms, 4,536 k-points): 9 s on 16 vCPUs (AMD EPYC).", "r²SCAN single point with electric field gradients (6 atoms, 2,028 k-points): 16 s on 4 vCPUs (AMD EPYC).", "r²SCAN single point (6 atoms, 1,024 k-points): 13 s on 4 vCPUs (AMD EPYC).", "Together these used 4.3 vCPU-minutes."]}}